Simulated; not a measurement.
{"series": "Selective deposition: SiHCl₃ [trichlorosilane], with no inhibitor, on two surfaces. The first is bare Si(100), with buckled dimers (p(2×2)), and the second is each member in turn", "what_changes": "the second surface", "about": "These values are gathered from the members' own records, and the series may have further members that aren't given here. A pair of members is compared in the methods that have both. The methods disagree on it if two put it in opposite orders, each by more than any stated margin, and it's otherwise too close to tell if one is within that margin. Signs are counted likewise. A percentage is null where the mean size is within the margin. Agreement between methods doesn't show that they're right.", "quantities": [{"quantity": "log₁₀ of the precursor's uptake on the first surface over that on the second, at 250 °C", "methods_and_checks": ["Plane-wave PAW DFT, on periodic slabs. Learned potentials quenched any glass and proposed the poses and paths, and r²SCAN+rVV10 refined the lowest, so it gives the structures, bond lengths and charges. The other functionals' energies are single points on those structures, with hybrids only where the slab has a gap. A lower pose or path may exist, and only a few sorts of first reaction were searched. Rates are by transition-state theory, with the precursor at 10 Pa, and some vibrations only estimated. They can't exceed the collisions, so methods that reach that limit agree whatever their barriers. The precursor's uptake is how often an empty site gains it for at least a second. Where the bound molecule stays that long, every collision is assumed to count, less any that a calculated saddle before that state turns back. Otherwise it's the collisions times the chance of its likeliest reaction that leaves its central atom there. It has a range where a product can fall back or carry that atom off, or where the whole molecule, if it ignored its neighbours, would fill most sites but leaves within a second, as the further step that uses that state up takes a second or no time. Where r²SCAN+rVV10 has a by-product leave within that second, its calculated exit is the further step, and gives no range. A method that gives a member such a range has no value for it, so the tallies leave it out, and can overstate the agreement. An H that splits off on a metal is assumed not to return. rev-vdW-DF2 and optB88-vdW are close kin, so their agreement shows little. A star marks what is bound to the surface, and ·H a molecule or ligand that has taken up a hydrogen. This method's transition states missed our check against measurements: r²SCAN+rVV10 put 18 of 19, mostly of small molecules on silicon and metals, lower against the gas than experiments do, and was off by 0.38 eV on average (76% of their mean size, or 3.7 decades in a rate at 250 °C), and rev-vdW-DF2 by 0.30 eV (59%). A second check judged r²SCAN+rVV10's mean errors by pass marks that we fixed beforehand. Its measurements are mostly of small molecules, and its desorptions mostly of weakly bound ones, near 200 K. The 55 free-energy barriers to desorption from metals were 22% off, mostly too high, which passes, but is no better than guessing one value for all (rev-vdW-DF2 was 30% off, mostly too low, and misses). Without Au and Ag r²SCAN+rVV10's error is 32%, which would miss. The 31 on bare oxides and graphite were 18% off, which passes (rev-vdW-DF2 was 29% off, and misses). The 20 prefactors of desorption were 1.5 decades off, mostly too high, which only just passes, but is no better than guessing one value for all. The 16 free-energy barriers to a first reaction on metals were 26% off, mostly too low, which misses (rev-vdW-DF2 was 26% off, mostly too low, and misses). The 14 free-energy barriers to a layer's decomposition on metals were 51% off, mostly too high, which misses, and is no better than guessing one value for all (rev-vdW-DF2 was 50% off, and misses). The worst was four times too high, in a perfect layer that left its fragments no free site, and 3 more layers gave no value. The 10 chances that a precursor reacts at a collision were 4.2 decades off, too high in 8, which misses, and is no better than guessing one value for all (rev-vdW-DF2 was 4.0 decades off, too high in 8, and misses). About half of those references are our estimates from the dose that saturates a face, whereas the calculation is for its best site. The 12 chances that H₂ or CH₄ reacts at a collision with a metal were 1.6 decades off, too high in 12, which passes (rev-vdW-DF2 was 1.0 decades off, too high in 10, and passes). The 43 full layers' densities were 27% off, which misses. On metals the outcome was right for 42 of 43 molecules that react on heating, and 18 of 27 that leave whole, which misses. Another 5 of its slowest cases hadn't ended. No rate was checked for a precursor of Mo, Ru or Hf, on a native oxide, or for any precursor on a layer. Such calculations failed our test of whether they predict a measured selectivity. A kinetic rule, which we fixed beforehand, turned their energies into a call of growth on one surface, on the other, or with no selectivity. It was right for 22 of 50 published cases (44%), where always saying “no selectivity” is right for 25. Of the 25 selective cases it got 6 and had 3 backwards, and it called 9 of the other 25 selective. Where all the functionals agreed it was right for 19 of 38. On 24 further cases it got 11, as does that same guess. This tests the slabs, the energies and that rule together, and says nothing of any one energy's accuracy. The simpler comparisons of rates that are given here weren't tested themselves, and neither they nor the methods' agreement should be read as a forecast of whether or where a film grows. Each surface is one small, ideal patch, which is taken to stay as it is. A rate is that of the most reactive site that was found, however scarce, so a face with few such sites can seem as reactive as one with many. Steps, grain boundaries, dirt, later reactions, the precursor's decomposition in the gas and the growth of nuclei are left out, so a ratio of first steps' rates isn't a film's selectivity."], "members": [{"member": "amorphous SiO₂ with 4.1 OH per nm²", "note": "By r²SCAN+rVV10, on bare Si the precursor is taken up by reacting (SiHCl₃ → SiHCl₂* + Cl* (one of its paths)), at about 10^2 s⁻¹. On SiO₂ the precursor is taken up by reacting (O–H* + SiHCl₃ → O–SiHCl₂* + HCl), at about 10^-4 s⁻¹. On SiO₂ that reaction may have an easier way than the one that is given, so the rate may be too low. Its calculated uptake is at least tenfold faster on bare Si by all 4 methods. Its binding on bare Si has these doubts. Scissions were searched for within a row of dimers. One across the trough between two rows is given only if a pose fell that way, and its top might be lower, as one molecule's was by 0.25 eV. Its reaction on SiO₂ has these doubts. Its top is that of an earlier step, on the one way that DFT traced back from its path's start, and another way might be lower.", "r²SCAN+rVV10": 5.3, "rev-vdW-DF2": 6.1, "optB88-vdW": 5.3, "HSE06-D3(BJ)": 6.8}, {"member": "amorphous Si₂N₂O with 1.7 NH₂, 3.4 OH and 3.4 NH per nm²", "note": "By r²SCAN+rVV10, on bare Si the precursor is taken up by reacting (SiHCl₃ → SiHCl₂* + Cl* (one of its paths)), at about 10^2 s⁻¹. On Si₂N₂O the precursor is taken up by reacting (O–H* + SiHCl₃ → O–SiHCl₂* + HCl), at about 10^1 s⁻¹. On Si₂N₂O that reaction may have an easier way than the one that is given, so the rate may be too low. Its calculated uptake is at least tenfold faster on bare Si by all 4 methods. It's over 1 s⁻¹ on both by all 4 methods. Its binding on bare Si has these doubts. Scissions were searched for within a row of dimers. One across the trough between two rows is given only if a pose fell that way, and its top might be lower, as one molecule's was by 0.25 eV. Its binding on Si₂N₂O has these doubts. One of the face's protons moved to, or well towards, another atom under the bound molecule. The binding includes that, and no barrier to it was searched for. Its reaction on Si₂N₂O has these doubts. The bound molecule, or a like form of it, lies on its path, past a saddle at -0.21 eV in r²SCAN+rVV10. That saddle counts in the rate from the gas and in desorption, though another way in might be lower. The top that is given is the highest after it, and its vibrations are estimated. At its path's end the HCl has given its proton to another atom, so its desorption energy includes its forming again.", "r²SCAN+rVV10": 1.2, "rev-vdW-DF2": 1.5, "optB88-vdW": 1.0, "HSE06-D3(BJ)": 1.8}, {"member": "amorphous Si₃N₄ with 4.3 NH₂ and 4.3 NH per nm²", "note": "By r²SCAN+rVV10, on bare Si the precursor is taken up by reacting (SiHCl₃ → SiHCl₂* + Cl* (one of its paths)), at about 10^2 s⁻¹. On Si₃N₄ the precursor is taken up by reacting (N–H* + SiHCl₃ → N–SiHCl₂* + HCl), at about 10^0 s⁻¹. On Si₃N₄ that reaction may have an easier way than the one that is given, so the rate may be too low. Its calculated uptake is at least tenfold faster on bare Si by r²SCAN+rVV10, rev-vdW-DF2 and HSE06-D3(BJ), but within tenfold on the two by optB88-vdW. It's over 1 s⁻¹ on both by r²SCAN+rVV10, optB88-vdW and HSE06-D3(BJ). Its binding on bare Si has these doubts. Scissions were searched for within a row of dimers. One across the trough between two rows is given only if a pose fell that way, and its top might be lower, as one molecule's was by 0.25 eV. Its binding on Si₃N₄ has these doubts. One of the face's protons moved to, or well towards, another atom under the bound molecule. The binding includes that, and no barrier to it was searched for. Its reaction on Si₃N₄ has these doubts. Its path starts from a form in which the molecule has made a five-fold adduct. The one way there that DFT traced has a saddle above the rest of its path, at about -0.21 eV in r²SCAN+rVV10. The bound molecule lies behind that too, so it counts in the rate from the gas, but not in the barrier from there. Another way might be lower. The bound molecule, or a like form of it, lies on its path, past a saddle at -0.39 eV in r²SCAN+rVV10. The top that is given is the highest after it, and its vibrations are estimated. At its path's end the HCl has given its proton to another atom, so its desorption energy includes its forming again.", "r²SCAN+rVV10": 1.3, "rev-vdW-DF2": 1.6, "optB88-vdW": 0.8, "HSE06-D3(BJ)": 1.2}, {"member": "dried amorphous SiO₂, with strained, exposed Si and 1.4 free OH per nm²", "note": "By r²SCAN+rVV10, on bare Si the precursor is taken up by reacting (SiHCl₃ → SiHCl₂* + Cl* (one of its paths)), at about 10^2 s⁻¹. On dried SiO₂ the precursor is taken up by reacting (SiHCl₃ → SiHCl₂* + Cl*, opening one of the face's Si–O bonds), at about 10^0 s⁻¹, or at about 10^1 s⁻¹ if that product, which can fall back, is used up at once. Its calculated uptake is left undecided between the two by r²SCAN+rVV10 and optB88-vdW, but at least tenfold faster on bare Si by rev-vdW-DF2 and HSE06-D3(BJ). It's over 1 s⁻¹ on both by optB88-vdW and HSE06-D3(BJ). Its binding on bare Si has these doubts. Scissions were searched for within a row of dimers. One across the trough between two rows is given only if a pose fell that way, and its top might be lower, as one molecule's was by 0.25 eV. Its reaction on dried SiO₂ has these doubts. Its reaction energy is that of a lower form of the product, to which no way was calculated."}, {"member": "methylated amorphous SiO₂ (a model of SiOCH), with 2.8 Si–CH₃ and 1.4 OH per nm²", "note": "By r²SCAN+rVV10, on bare Si the precursor is taken up by reacting (SiHCl₃ → SiHCl₂* + Cl* (one of its paths)), at about 10^2 s⁻¹. On SiOCH the precursor is taken up by reacting (O–H* + SiHCl₃ → O–SiHCl₂* + HCl), at about 10^-5 s⁻¹. On SiOCH part of that reaction's way has no calculated top, so the rate may be too high. Its calculated uptake is at least tenfold faster on bare Si by all 4 methods. Its binding on bare Si has these doubts. Scissions were searched for within a row of dimers. One across the trough between two rows is given only if a pose fell that way, and its top might be lower, as one molecule's was by 0.25 eV. Its reaction on SiOCH has these doubts. A stretch of its way has no located saddle, and a higher one may lie there. ", "r²SCAN+rVV10": 6.9, "rev-vdW-DF2": 6.9, "optB88-vdW": 6.2, "HSE06-D3(BJ)": 7.7}]}, {"quantity": "the precursor's binding energy on the first clean surface less that on the second, in eV, which is negative where the first binds it more strongly", "methods_and_checks": ["Plane-wave PAW DFT, on periodic slabs. Learned potentials quenched any glass and proposed the poses and paths, and r²SCAN+rVV10 refined the lowest, so it gives the structures, bond lengths and charges. The other functionals' energies are single points on those structures, with hybrids only where the slab has a gap. A lower pose or path may exist, and only a few sorts of first reaction were searched. This method's transition states missed our check against measurements: r²SCAN+rVV10 put 18 of 19, mostly of small molecules on silicon and metals, lower against the gas than experiments do, and was off by 0.38 eV on average (76% of their mean size, or 3.7 decades in a rate at 250 °C), and rev-vdW-DF2 by 0.30 eV (59%). A second check judged r²SCAN+rVV10's mean errors by pass marks that we fixed beforehand. Its measurements are mostly of small molecules, and its desorptions mostly of weakly bound ones, near 200 K. The 55 free-energy barriers to desorption from metals were 22% off, mostly too high, which passes, but is no better than guessing one value for all (rev-vdW-DF2 was 30% off, mostly too low, and misses). Without Au and Ag r²SCAN+rVV10's error is 32%, which would miss. The 31 on bare oxides and graphite were 18% off, which passes (rev-vdW-DF2 was 29% off, and misses). The 20 prefactors of desorption were 1.5 decades off, mostly too high, which only just passes, but is no better than guessing one value for all. The 16 free-energy barriers to a first reaction on metals were 26% off, mostly too low, which misses (rev-vdW-DF2 was 26% off, mostly too low, and misses). The 14 free-energy barriers to a layer's decomposition on metals were 51% off, mostly too high, which misses, and is no better than guessing one value for all (rev-vdW-DF2 was 50% off, and misses). The worst was four times too high, in a perfect layer that left its fragments no free site, and 3 more layers gave no value. The 10 chances that a precursor reacts at a collision were 4.2 decades off, too high in 8, which misses, and is no better than guessing one value for all (rev-vdW-DF2 was 4.0 decades off, too high in 8, and misses). About half of those references are our estimates from the dose that saturates a face, whereas the calculation is for its best site. The 12 chances that H₂ or CH₄ reacts at a collision with a metal were 1.6 decades off, too high in 12, which passes (rev-vdW-DF2 was 1.0 decades off, too high in 10, and passes). The 43 full layers' densities were 27% off, which misses. On metals the outcome was right for 42 of 43 molecules that react on heating, and 18 of 27 that leave whole, which misses. Another 5 of its slowest cases hadn't ended. No rate was checked for a precursor of Mo, Ru or Hf, on a native oxide, or for any precursor on a layer. These are calculated steps on ideal slabs, and no forecast of whether or where a film grows, even where the methods agree. A rule that we built on such steps called 22 of 50 published cases of selective deposition rightly (44%), where always saying “no selectivity” gets 25."], "members": [{"member": "amorphous SiO₂ with 4.1 OH per nm²", "note": "Its binding on bare Si has these doubts. Scissions were searched for within a row of dimers. One across the trough between two rows is given only if a pose fell that way, and its top might be lower, as one molecule's was by 0.25 eV.", "r²SCAN+rVV10": 0.2, "rev-vdW-DF2": 0.14, "optB88-vdW": 0.28, "HSE06-D3(BJ)": 0.17}, {"member": "amorphous Si₂N₂O with 1.7 NH₂, 3.4 OH and 3.4 NH per nm²", "note": "Its binding on bare Si has these doubts. Scissions were searched for within a row of dimers. One across the trough between two rows is given only if a pose fell that way, and its top might be lower, as one molecule's was by 0.25 eV. Its binding on Si₂N₂O has these doubts. One of the face's protons moved to, or well towards, another atom under the bound molecule. The binding includes that, and no barrier to it was searched for.", "r²SCAN+rVV10": 0.12, "rev-vdW-DF2": 0.02, "optB88-vdW": 0.06, "HSE06-D3(BJ)": 0.06}, {"member": "amorphous Si₃N₄ with 4.3 NH₂ and 4.3 NH per nm²", "note": "Its binding on bare Si has these doubts. Scissions were searched for within a row of dimers. One across the trough between two rows is given only if a pose fell that way, and its top might be lower, as one molecule's was by 0.25 eV. Its binding on Si₃N₄ has these doubts. One of the face's protons moved to, or well towards, another atom under the bound molecule. The binding includes that, and no barrier to it was searched for.", "r²SCAN+rVV10": 0.51, "rev-vdW-DF2": 0.42, "optB88-vdW": 0.44, "HSE06-D3(BJ)": 0.54}, {"member": "dried amorphous SiO₂, with strained, exposed Si and 1.4 free OH per nm²", "note": "Its binding on bare Si has these doubts. Scissions were searched for within a row of dimers. One across the trough between two rows is given only if a pose fell that way, and its top might be lower, as one molecule's was by 0.25 eV.", "r²SCAN+rVV10": 0.15, "rev-vdW-DF2": 0.08, "optB88-vdW": 0.2, "HSE06-D3(BJ)": 0.1}, {"member": "methylated amorphous SiO₂ (a model of SiOCH), with 2.8 Si–CH₃ and 1.4 OH per nm²", "note": "Its binding on bare Si has these doubts. Scissions were searched for within a row of dimers. One across the trough between two rows is given only if a pose fell that way, and its top might be lower, as one molecule's was by 0.25 eV.", "r²SCAN+rVV10": 0.07, "rev-vdW-DF2": 0.03, "optB88-vdW": 0.11, "HSE06-D3(BJ)": 0.02}]}]}